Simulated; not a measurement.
{"formula": "ZrGa3", "space_group": "I4/mmm", "property": "surface energy and work function", "of": {"face": "(1 0 1)", "termination": "half a plane of Ga, with Ga at 0.48 Å, Ga at 0.96 Å and Zr at 1.47 Å beneath it as cut"}, "method": {"name": "r²SCAN on a slab", "program": "dft", "known_error": "In our r²SCAN tests, work functions were 0.2 eV too low on average and up to 0.7 (37 faces of 16 crystals), and five elements' mean surface energies within 21% of measurement; compounds' are untested."}, "notes": ["The surface stress is rough: in our test on one face of a metal, it went from 0.8 to 1.9 N/m with the mesh and the thickness.", "The cut leaves half of one plane on each side, and a face that ends in a whole plane can have very different values.", "The cut breaks 28.3 Ga–Ga (2.79 to 2.97 Å) and 22.6 Zr–Ga (2.80 to 3.03 Å) bonds per nm², for the two new faces together.", "The slab is bare and stoichiometric. A learned potential (PET-OMat) chose its cut and starting positions, from which r²SCAN relaxed it. A reconstruction may have been missed, and no other thickness was tried."], "values": {"surface_energy_J_per_m2": 1.34, "work_function_eV": 4.35, "tensile_surface_stress_averaged_over_directions_N_per_m": 1.5, "outer_atoms_move_out_from_slab_middle_A": {"Ga": -0.04}}, "structure": {"cell": {"a": 3.951, "c": 17.465}, "sites": [["Zr", "4e", 0, 0, 0.1184], ["Ga", "4c", 0, 0.5, 0], ["Ga", "4d", 0, 0.5, 0.25], ["Ga", "4e", 0, 0, 0.3767]], "relaxed_in": "r²SCAN", "starting_structure": "a calculated one from the Materials Project", "slab": {"atoms": 48, "thickness_A": 11.6, "surface_cell": {"a": 7.9, "b": 9.17, "gamma": 102.4}}}, "ground_state": {"method": "r²SCAN", "program": "dft", "energy_above_hull_meV_per_atom": 0, "magnetic_order": "none"}, "notes_on_the_results": {"notes": ["Another cut of this face gives 1.37 J/m², as the mean of its two sides."]}, "run_times": {"this_property": ["The learned potential PET-OMat, first guess at the structure, which DFT may not use (8 atoms): 7 s on 4 vCPUs (Intel Xeon).", "The learned potential PET-OMat, screening and relaxations of candidate slabs, 3 runs (at most 112 atoms): from 28 s (1 face) to 3.7 min (14 faces) on 16 vCPUs (AMD EPYC), summing to 5.0 min.", "r²SCAN relaxation in a fixed cell, 4 runs (cell with vacuum): from 36 s (16 atoms, 100 k-points, 5 steps) to 82 s (48 atoms, 20 k-points, 5 steps) on 16 vCPUs (Intel Xeon), summing to 4.7 min.", "r²SCAN single point, 5 runs: from 27 s (16 atoms, 714 k-points) to 2.1 min (48 atoms, 42 k-points, cell with vacuum) on 16 vCPUs, summing to 5.8 min.", "r²SCAN single point, 3 runs: from 59 s (8 atoms, 1,568 k-points) to 97 s (8 atoms, 1,428 k-points) on 4 vCPUs (Intel Xeon), summing to 3.7 min.", "Together these used 4.4 vCPU-hours.", "These runs were for 4 cuts of its faces together."]}}